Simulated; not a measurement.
{"property": "adsorption energy", "adsorbate": "HCHO", "adsorbate_name": "formaldehyde", "adsorbate_formula": "CH2O", "surface": "Ru(0001), with a quarter layer of O in hcp hollows (2×2)", "series": ["Adsorption of aldehydes and ketones on Ru(0001), with a quarter layer of O in hcp hollows (2×2), changing the groups on the carbonyl", "Adsorption of HCHO on the metals, nitrides and oxides that meet in selective deposition, changing the surface", "Adsorption of HCHO on Ru(0001), changing how the surface is ended"], "definition": "The energy of the slab with one adsorbate, less those of the relaxed clean slab and the free adsorbate, so that a negative one means binding. It has no zero-point, thermal or spin–orbit term.", "method": "Plane-wave PAW DFT, with a dipole correction and Gaussian smearing of 0.2 eV, extrapolated to none. r²SCAN+rVV10 relaxed the slabs at a cutoff of 570 eV with a shifted 2×2 mesh, and their energies are single points with a shifted 3×3 mesh. rev-vdW-DF2, vdW-DF2 and RPBE each relaxed the lowest structure and its references again, with no search of its own (so a looser form may be lower in it) and with the slab scaled to its own lattice, at 510 eV (570 for vdW-DF2). The free adsorbate is in a box, at Γ with 0.01 eV of smearing. The DFT code's cutoffs are the middle of a smooth edge, and its single points have its search for lower electronic states. The slab's runs have no spin.", "slab": "The slab was cut from the bulk crystal, with 4 atomic layers. The lowest 2 are held at the bulk's places. Its cell has 64 Ru and 4 O, and one adsorbate on one side, which is 0.99 per nm².", "search": "The learned potential PET-MAD with D3 and another learned potential proposed poses from 208 starts and 48 further moves. DFT took a few steps in 10 trials, and went on to relax 4. The search was for the whole molecule, and didn't look for its reactions, whose products may lie much lower. Starts were put in contact, so a barrier may lie between the gas and a structure here.", "known_errors": "This sort of face wasn't checked against measurements. On others r²SCAN+rVV10 mostly bound small adsorbates too strongly, with mean errors of 23% for atoms, radicals and CO on bare metals, 31% for other molecules there and 41% on bare conducting compounds. Against the RPA on its own structures, on Cu, Ru, Mo and TiN, r²SCAN+rVV10 bound molecules more strongly by 0.42 eV on average (44%, in 38 cases), and atoms and radicals by 0.45 eV (12%, in 17). rev-vdW-DF2 did so by 21% and 13%. In 70 random cases, two searches that were at least as thorough as this one differed by over 0.05 eV in five (by up to 1.2 eV, or about 50%), and in a sixth only one of them found a minimum with the molecule whole. So a lower structure is missed in a few per cent or more. In 25 cases, 1.3 to 2 times the area moved the energy by 0.02 eV on average (1%), and 0.19 at most. On ten metallic faces two more held layers moved CO's and O's energies by 0.06 eV on average (2%), and by 0.13 at most.", "adsorption_energy_eV": {"r²SCAN+rVV10": -1.39, "rev-vdW-DF2": -1.21, "vdW-DF2": -0.55, "RPBE": -0.35}, "agreement": "The 4 functionals agree on the sign. They span 1.04 eV, or 75% of r²SCAN+rVV10's value.", "log10_of_the_desorption_rate_per_s": {"about": "Only an estimate, which takes the binding energy for the barrier. Its prefactor of 1e15 per second is assumed, and could be off by two or three powers of ten. Each 0.1 eV of error in the energy is about another, and r²SCAN+rVV10 mostly binds too strongly, so the true rate is probably higher, and may lie outside the range. A reaction may come first.", "150 °C": {"r²SCAN+rVV10": -2, "range_over_the_functionals": [-2, 11]}, "300 °C": {"r²SCAN+rVV10": 3, "range_over_the_functionals": [3, 12]}}, "in_r²SCAN+rVV10": {"geometry": {"about": "A bond here is a distance within 0.4 Å of the sum of two covalent radii, or 0.3 Å with H.", "binding": "Its C is bonded to 1 Ru of the surface; its O is bonded to 2 Ru of the surface.", "bonds_to_the_surface": {"adsorbate C (which had bonds to 2 H and 1 O) to surface Ru": {"ang": [2.13], "bond_index_ICOBI": [0.62]}, "adsorbate O (which had bonds to 1 C) to surface Ru (which had 1 O among its neighbours)": {"ang": [2.1, 2.11], "bond_index_ICOBI": [0.37, 0.36]}}, "height_of_its_lowest_O_over_the_outermost_O_ang": 0.58, "its_most_changed_bonds_free_and_adsorbed_ang": {"C–O": [[1.198, 1.411]], "C–H": [[1.109, 1.093], [1.109, 1.093]]}, "angles_free_and_adsorbed_deg": {"at its bonded C": [[116.0, 122.0, 122.0], [110.1, 110.1, 112.3]]}, "largest_move_in_the_slab_but_for_H_ang": {"O": 0.08}, "shortest_distance_to_its_periodic_images_ang": 8.91}, "parts_of_the_energy_eV": {"straining_the_slab": 0.12, "straining_the_adsorbate": 2.0, "joining_the_two_in_those_shapes": -3.51}, "rVV10's_term_within_the_whole_eV": -0.29, "bader_charges_e": {"net_on_the_adsorbate's_atoms": -0.57, "at_its_closest_bonds_before_and_after": {"adsorbate C (which had bonds to 2 H and 1 O)": [1.1, 0.32], "surface Ru": [-0.01, 0.12], "adsorbate O (which had bonds to 1 C)": [-1.14, -0.98], "surface Ru (which had 1 O among its neighbours)": [0.24, 0.45]}}, "dipole_of_the_free_adsorbate_debye": 2.3, "work_function_clean_and_covered_eV": [5.29, 5.19], "d_band_centre_of_the_clean_site_from_the_fermi_level_eV": {"Ru": -1.64}, "vibrations": {"about": "Harmonic and unscaled. The slab is fixed but for atoms bonded to the adsorbate (unless 6.5 or more times as heavy as their partner), so some modes are partly the slab's. The zero-point change is with all of it fixed. The adsorbed list has only modes with over 12% of their kinetic energy on the adsorbate. Modes against the surface are rough, and those under 100 cm⁻¹ aren't listed.", "free_per_cm": [2906, 2856, 1813, 1530, 1265, 1194], "adsorbed_per_cm": [3082, 3001, 1433, 1171, 1124, 883, 654, 499, 442, 351, 255, 238, 220, 180, 161, 153], "change_of_zero_point_energy_on_adsorption_eV": 0.09}, "other_relaxed_structures": [{"binding": "Its C is bonded to 1 Ru of the surface; its O is bonded to 2 Ru of the surface.", "closest_bonds": ["adsorbate C (which had bonds to 2 H and 1 O) to surface Ru (which had 1 O among its neighbours), 2.12 Å", "adsorbate O (which had bonds to 1 C) to surface Ru (which had 1 O among its neighbours), 2.12 Å"], "energy_from_the_same_zero_eV": -1.23}, {"binding": "Its O is bonded to 1 Ru of the surface; its C is bonded to 2 Ru of the surface.", "closest_bonds": ["adsorbate O (which had bonds to 1 C) to surface Ru, 2.00 Å", "adsorbate C (which had bonds to 2 H and 1 O) to surface Ru (which had 1 O among its neighbours), 2.22 Å"], "energy_from_the_same_zero_eV": -1.21}], "structure": {"about": "In Å, from the slab's nearest atom, with z along the outward normal.", "cell_ang": [[10.788, 0.0, 0.0], [-5.394, 9.343, 0.0], [0.0, 0.0, 24.0]], "adsorbate": ["C -2.05 0.29 1.88", "O -0.84 0.98 1.66", "H -1.86 -0.64 2.42", "H -2.76 0.93 2.41"], "nearest_atoms_of_the_slab": ["Ru 0.00 0.00 0.00", "Ru -1.27 2.21 0.00", "Ru -2.69 -0.08 -0.12", "O -2.75 3.07 1.08", "O 0.01 -1.72 1.08", "Ru 1.32 2.23 -0.09", "Ru -4.13 2.21 -0.07", "Ru -1.43 -2.48 -0.07", "Ru -3.97 -2.47 -0.05", "Ru -5.40 0.00 -0.06", "Ru -1.32 0.70 -2.15"]}}, "as_the_other_functionals_relaxed_it": {"rev-vdW-DF2": {"lattice_longer_by_percent": 0.5, "bond_from_its_C_to_Ru_ang": 2.14}, "vdW-DF2": {"lattice_longer_by_percent": 3.6, "bond_from_its_C_to_Ru_ang": 2.21}, "RPBE": {"lattice_longer_by_percent": 1.4, "bond_from_its_C_to_Ru_ang": 2.16}}, "orbital_levels_from_the_vacuum_eV": {"about": "An empty level within 1.2 eV of the vacuum is left out.", "r²SCAN+rVV10": {"free_adsorbate": {"highest_filled": -6.51, "lowest_empty": -2.29}}}, "runs_below": "They are those on the slab with its adsorbate, and any that ran out of memory. The references' had like inputs, and are left out with their warnings. The first steps were stopped after six on purpose, which the DFT code can call a failure.", "run_times": ["relaxations with a learned potential, and not DFT (72 atoms): 17 s on one shared H100.", "search for poses with the learned potential PET-MAD-S 1.6.0 and D3 (72 atoms): 708 s on 16 vCPUs (Intel Xeon).", "r²SCAN+rVV10 first steps from several poses in the DFT code, 3 runs (72 atoms): 258 to 1,068 s each on 8 vCPUs (AMD EPYC, Intel Xeon).", "r²SCAN+rVV10 relaxation, 2 runs (72 atoms): 210 to 275 s each on 8 vCPUs (AMD EPYC, Intel Xeon).", "r²SCAN+rVV10 forces at displaced structures, for vibrations, in the DFT code (72 atoms): 2,923 s on 8 vCPUs (Intel Xeon).", "r²SCAN+rVV10 single point, 3 runs (72 atoms): 631 to 1,378 s each on 8 vCPUs (AMD EPYC, Intel Xeon).", "rev-vdW-DF2 relaxation (72 atoms): 83 s on 8 vCPUs (AMD EPYC).", "rev-vdW-DF2 single point (72 atoms): 312 s on 8 vCPUs (Intel Xeon).", "vdW-DF2 relaxation (72 atoms): 415 s on 8 vCPUs (Intel Xeon).", "vdW-DF2 single point (72 atoms): 115 s on 8 vCPUs (AMD EPYC).", "RPBE relaxation (72 atoms): 208 s on 8 vCPUs (Intel Xeon).", "RPBE single point (72 atoms): 123 s on 8 vCPUs (Intel Xeon)."]}